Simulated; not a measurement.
{"formula": "La2Au4Zn3In", "space_group": "P-4m2", "property": "electric field gradients and quadrupole couplings", "method": {"name": "r²SCAN", "program": "dft", "known_error": "These runs use's own PAW data, which differ from the ground state's."}, "notes": ["The gradients are for atoms at rest. Vzz is the tensor's principal value of largest size. A coupling is the size of eQVzz/h, for the isotope's tabulated quadrupole moment Q (Stone, IAEA, INDC(NDS)-0833, 2021). A site's number counts its element's sites in the structure's order.", "Spin–orbit coupling is left out, which can move the gradients at and beside Au and In. In our tests it moved some heavy elements' by next to nothing, and Bi's in Bi₂Se₃ by over half."], "caution": "Some of these results are doubtful; see the notes after them.", "structure": {"cell": {"a": 4.504, "c": 10.624}, "sites": [["La", "2g", 0, 0.5, 0.2411], ["Au", "1a", 0, 0, 0], ["Au", "1b", 0.5, 0.5, 0], ["Au", "2g", 0, 0.5, 0.6435], ["Zn", "1c", 0.5, 0.5, 0.5], ["Zn", "2g", 0, 0.5, 0.8793], ["In", "1d", 0, 0, 0.5]], "relaxed_in": "r²SCAN", "starting_structure": "a calculated one from the Alexandria database"}, "values": {"sites": {"La": {"Vzz_1e21_V_per_m2": 5.37, "asymmetry": 0.14, "isotope": "139La", "quadrupole_coupling_size_MHz": 26.8, "highest_NQR_line_MHz": 5.72}, "Au1": {"Vzz_1e21_V_per_m2": 7.12, "asymmetry": 0.0, "Vzz_axis": "along c", "isotope": "197Au", "quadrupole_coupling_size_MHz": 94.1, "highest_NQR_line_MHz": 47.1}, "Au2": {"Vzz_1e21_V_per_m2": 6.92, "asymmetry": 0.0, "Vzz_axis": "along c", "isotope": "197Au", "quadrupole_coupling_size_MHz": 91.6, "highest_NQR_line_MHz": 45.8}, "Au3": {"Vzz_1e21_V_per_m2": 6.42, "asymmetry": 0.73, "Vzz_axis": "at right angles to c", "isotope": "197Au", "quadrupole_coupling_size_MHz": 85.0, "highest_NQR_line_MHz": 46.1}, "Zn1": {"Vzz_1e21_V_per_m2": -0.76, "asymmetry": 0.0, "isotope": "67Zn", "quadrupole_coupling_size_MHz": 2.23, "highest_NQR_line_MHz": 0.669}, "Zn2": {"Vzz_1e21_V_per_m2": -2.29, "asymmetry": 0.08, "isotope": "67Zn", "quadrupole_coupling_size_MHz": 6.76, "highest_NQR_line_MHz": 2.03}, "In": {"Vzz_1e21_V_per_m2": -4.71, "asymmetry": 0.0, "isotope": "115In", "quadrupole_coupling_size_MHz": 88.0, "highest_NQR_line_MHz": 14.7}}}, "ground_state": {"method": "r²SCAN", "program": "dft", "energy_above_hull_meV_per_atom": 20, "magnetic_order": "none"}, "notes_on_the_results": {"notes": ["By Löwdin's projections in the DFT code, Au1's d orbitals hold 9.72 electrons, and dxy + dx²−y² − (dxz + dyz)/2 − dz² is +0.02, with z along the axis of Vzz; Au2's d orbitals hold 9.73 electrons, and dxy + dx²−y² − (dxz + dyz)/2 − dz² is +0.02, with z along the axis of Vzz; Au3's d orbitals hold 9.65 electrons, and dxy + dx²−y² − (dxz + dyz)/2 − dz² is −0.01, with z along the axis of Vzz. These counts move charge from anions to cations, so they compare only between sites with like neighbours, and to about 0.03 electron. A positive imbalance makes Vzz more positive, but uneven p orbitals, which aren't counted, often outweigh it.", "The gradient at Au1, Au2 and Au3 is less sure than the known error says. Those of linear gold(I) were 11 to 38% too small, and those of square-planar gold(III) up to 1.9 mm/s off, most of all where the measured one is near zero.", "At La, Zn1, Zn2 and In, a coarser mesh of k-points may change the gradient by up to a quarter, or by 0.04 × 10²¹ V/m² where it is small."]}, "run_times": {"this_property": ["r²SCAN single point with electric field gradients (10 atoms, 1,960 k-points): 2.2 min on 4 vCPUs (Intel Xeon).", "r²SCAN single point with electric field gradients on a coarser k-mesh as a check (10 atoms, 864 k-points): 42 s on 4 vCPUs (Intel Xeon).", "r²SCAN single point (10 atoms, 384 k-points): 55 s on 4 vCPUs (AMD EPYC).", "Together these used 15 vCPU-minutes."]}}